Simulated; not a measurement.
{"formula": "YIn3S6", "space_group": "P2_1/m", "property": "large polarons", "method": {"name": "r²SCAN, by Fröhlich's model and Feynman's solution of it, from the band masses, the Born charges and the vibrations at Γ", "program": "dft", "known_error": "In our tests on six simple semiconductors and halides, the electrons' coupling lay within 20% of the value that follows from measurements in five (listed by Devreese, arXiv:cond-mat/0004497) and was half of it in CuCl (whose measured phonon we took from memory), and holes, edges of d or f bands and compounds of Pb, Bi or Po weren't tested."}, "notes": ["Spin–orbit coupling is left out. Where an edge is made of the levels of In, other than s levels, it can change that carrier's mass severalfold, and the other values change with the mass.", "Masses are in electron masses, at the polar phonons' energy from each band edge, and α is the Fröhlich coupling. The model leaves out short-range forces, which can trap a carrier whatever its α.", "Here k is in the reciprocal vectors of the cell that is given.", "The remaining notes are on the crystal's structure and ground state.", "The gap in r²SCAN is typically 20 to 30% too narrow, by our tests."], "structure": {"cell": {"a": 10.85, "b": 3.852, "c": 11.221, "beta": 111.95}, "sites": [["Y", "2e", 0.2019, 0.25, 0.051], ["In", "2e", 0.334, 0.25, 0.4387], ["In", "2e", 0.5962, 0.25, 0.1692], ["In", "2e", 0.9824, 0.25, 0.7048], ["S", "2e", 0.1049, 0.25, 0.4515], ["S", "2e", 0.2396, 0.25, 0.7976], ["S", "2e", 0.5616, 0.25, 0.3961], ["S", "2e", 0.5895, 0.25, 0.9283], ["S", "2e", 0.7606, 0.25, 0.7449], ["S", "2e", 0.9631, 0.25, 0.101]], "relaxed_in": "r²SCAN", "starting_structure": "a calculated one from the Alexandria database"}, "values": {"electron_frohlich_coupling": 0.778, "electron_polaron_binding_meV": 26, "electron_polaron_mass_m_e": 0.24, "hole_frohlich_coupling": 1.93, "hole_polaron_binding_meV": 67, "hole_polaron_mass_m_e": 1.9, "mean_longitudinal_polar_phonon_meV": 33}, "ground_state": {"method": "r²SCAN", "program": "dft", "energy_above_hull_meV_per_atom": 34, "magnetic_order": "none"}, "notes_on_the_results": {"notes": ["ε∞ is 7.58 and ε₀ is 20.1, and 1/ε∞ − 1/ε₀, as a mean over directions, is 0.0820. The longitudinal polar modes that screen most lie between 26 and 42 meV.", "Electrons, at Γ: the conductivity mass is 0.21, and α uses ⟨√m⟩² = 0.21. Summed over the polar modes, α is 0.78, and with a mean phonon of 33 meV the length √(ħ/2mω) is 23.1 Å. The polaron is bound by 26.2 meV, and its mass is 0.24. Another valley at a point near k = (0.5, 0, −0.5), 0.14 eV further from the gap, is left out.", "Holes, at a point near k = (0.43, 0.18, 0.03): the conductivity mass is 1.2, and α uses ⟨√m⟩² = 1.4. Summed over the polar modes, α is 1.93, and with a mean phonon of 34 meV the length √(ħ/2mω) is 9.1 Å. The polaron is bound by 66.7 meV, and its mass is 1.9. With the band's anisotropy, the coupling is taken to add to the polaron's mass as α = 2.34 would in a round band. By direction and band, the masses run from about 0.76 to 5.0 or more, so one mass stands for them only roughly."]}, "run_times": {"this_property": ["r²SCAN DFPT Γ-point phonons, permittivity and Born charges with their ground state (20 atoms, 40 k-points, further k-points of its own for the field's response): 5.2 min on 4 vCPUs (AMD EPYC).", "r²SCAN single point with band energies, 2 runs (20 atoms, 24 k-points): 22 s (bands at 105 k-points) and 42 s (bands at 392 k-points) on 16 vCPUs (Intel Xeon).", "r²SCAN single point with band energies, 3 runs (20 atoms, 24 k-points, bands at 15 k-points): 23 to 32 s each on 4 vCPUs (Intel Xeon), summing to 86 s.", "Together these used 43 vCPU-minutes."]}}